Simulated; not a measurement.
{"formula": "K2PaUSe4", "space_group": "P2/m", "property": "magnetic ground state among collinear orders", "method": {"name": "r²SCAN+rVV10", "program": "dft", "known_error": "On compounds of Ce, Yb and the actinides in our tests, it told rightly whether a magnet has a net moment or is an antiferromagnet in 29 of 41, and gave moments to 30 of 43 that have no magnetic order. Its competing phases and elements may have used any of our builds. Put on one zero, their energies agreed within 0.13 meV per atom in nine of ten, but about one magnetic run in fifty ended in another state."}, "notes": ["The moments are spins alone, and a site's is that within a sphere whose radius is about 0.4 of its atom's shortest bond.", "A label such as Se2 counts that element's sites, in the structure's order.", "The values with spin–orbit coupling rest on a further run, with no atom moved and the spins started along c. All the others leave it out. A small change in an actinide's spin doesn't show that the coupling matters little.", "Few compounds of Pa have been made, so a missing competing phase is likelier than usual.", "A partly filled 5f shell has several states in r²SCAN, and a calculation can end in one that is up to 0.1 eV per atom above the lowest, with another gap and another ranking of the magnetic orders.", "The moments on protactinium and uranium are the spins alone, without the orbital moment, which opposes the spin and is usually as large or larger. The real moments on protactinium and uranium, and their order, may be quite different, or they may vanish.", "r²SCAN puts the filled 5f levels of protactinium and uranium too high and the empty ones too low, which can close a gap.", "r²SCAN+rVV10 can give a metal moments that are too large, or that the real one lacks, and can choose the wrong order."], "caution": "Some of these results are doubtful; see the notes after them.", "values": {"magnetic_order": "antiferromagnetic", "kind_of_order_is_decided_in_this_method": false, "net_moment_μB_per_formula_unit": 0.0, "site_moments_μB": {"Pa": [1.3, -1.3], "U": [2.65, -2.65], "Se2": [0.03, -0.03]}, "with_spin_orbit": {"sizes_of_spin_moments_μB": {"Pa": 1.2, "U": 2.51}}, "without_it_on_the_same_k_points": {"sizes_of_spin_moments_μB": {"Pa": 1.3, "U": 2.64}}, "list_of_orders": [{"order": "the ground state's order (spins opposed in none of the Pa–Pa pairs at 4.16 Å, none of the U–U pairs at 4.16 Å, none of the Pa–U pairs at 4.19 Å, none of the Pa–Pa pairs at 7.28 Å and all at 8.08 Å)", "energy_meV_per_magnetic_atom": -3.7}, {"order": "spins opposed in none of the Pa–Pa pairs at 4.16 Å, none of the U–U pairs at 4.16 Å, none of the Pa–U pairs at 4.19 Å, none of the Pa–Pa pairs at 7.28 Å and half at 8.08 Å", "energy_meV_per_magnetic_atom": -1.6}, {"order": "parallel spins", "energy_meV_per_magnetic_atom": 0}, {"order": "Pa opposed to U (spins opposed in none of the Pa–Pa pairs at 4.16 Å, none of the U–U pairs at 4.16 Å, all of the Pa–U pairs at 4.19 Å, none of the Pa–Pa pairs at 7.28 Å and none at 8.08 Å)", "energy_meV_per_magnetic_atom": 73}, {"order": "spins opposed in all of the Pa–Pa pairs at 4.16 Å, all of the U–U pairs at 4.16 Å, half of the Pa–U pairs at 4.19 Å, all of the Pa–Pa pairs at 7.28 Å and all at 8.08 Å", "energy_meV_per_magnetic_atom": 82}]}, "structure": {"cell": {"a": 7.284, "b": 4.159, "c": 8.077, "beta": 107.07}, "sites": [["K", "1a", 0, 0, 0], ["K", "1e", 0.5, 0.5, 0], ["Pa", "1f", 0, 0.5, 0.5], ["U", "1g", 0.5, 0, 0.5], ["Se", "2m", 0.237, 0, 0.7161], ["Se", "2n", 0.2572, 0.5, 0.2838]], "relaxed_in": "r²SCAN+rVV10", "starting_structure": "a calculated one from the Alexandria database"}, "ground_state": {"method": "r²SCAN+rVV10", "program": "dft", "energy_above_hull_meV_per_atom": 14}, "notes_on_the_results": {"notes": ["By their coarse meshes of k-points, the list's energies can be several meV off.", "The magnetic order is undecided, since the lowest states are too close to rank with confidence. One of them has a net moment of 5.0 μB per formula unit, and the values are for another. Spins are parallel out to 7.28 Å, and opposed in all of the Pa–Pa pairs at 8.08 Å and in all of the U–U pairs at 8.08 Å. The spins form alternating (001) layers, 7.7 Å apart.", "This is the lowest state found from 14 collinear starts. The list's distances and energies, per Pa or U atom, are from rougher runs with fewer k-points, on the structure relaxed from parallel spins. With the full k-points, and relaxed only where that promised a gain, this state lies 3.1 meV per Pa or U atom below parallel spins. Relaxing this order promised next to no gain, so its structure is the one to which the parallel start relaxed. The list leaves out further states, from +43 up."]}}